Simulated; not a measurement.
{"formula": "K3BeH5", "space_group": "I4/mcm", "property": "orbital make-up of the electronic states", "method": {"name": "r²SCAN, with Löwdin's projections of the states", "program": "our DFT code", "known_error": "In our tests on 61 crystals, our DFT code and VASP agreed within 0.05 eV on a centre and 1 point on a share nine times in ten, but another choice of orbitals often changes a share by 10 to 60% of itself, and typically moves a centre by 0.1 eV, or by 0.3 for an early metal's d and 0.7 for a metal's p."}, "notes": ["Our DFT code projects the states on free atoms' orbitals, made orthogonal by Löwdin's method, and our own script averages over energy, so counts and shares are approximate.", "A shell's centre is the mean energy of the middle 80% of its filled states, over all its element's atoms, and its marks are the means around their 10% and 90% points. Its count includes its share of the bonds, so a formally empty shell has one too.", "Energies are from the valence-band top, and states are counted down to −12 eV, or −17 for K 3p. A shell may have gaps between its marks, so its centre is a mean and needn't be a level. Weight in a distant band can pull a mark far out, and the centre too.", "The shares of the highest filled and the lowest empty state are means over any states that are degenerate with them. Those within 0.3 eV can differ, since a flatter band nearby can outweigh that state.", "The remaining notes are on the crystal's structure and ground state.", "The gap in r²SCAN is typically 20 to 30% too narrow, by our tests."], "caution": "Some of these results are doubtful; see the notes after them.", "structure": {"cell": {"a": 7.312, "c": 10.653}, "sites": [["K", "4a", 0, 0, 0.25], ["K", "8h", 0.1775, 0.6775, 0], ["Be", "4b", 0, 0.5, 0.25], ["H", "4c", 0, 0, 0], ["H", "16l", 0.1146, 0.6146, 0.3305]], "relaxed_in": "r²SCAN", "starting_structure": "a calculated one from the Alexandria database"}, "values": {"filled_shells": {"K 3p": {"electrons_per_atom": 6.0, "centre_eV": -12.99, "lower_mark_eV": -13.2, "upper_mark_eV": -12.8}, "H 1s": {"electrons_per_atom": 1.3, "centre_eV": -1.51, "lower_mark_eV": -4.2, "upper_mark_eV": -0.4}}, "shares_within_0.3_eV_of_the_valence_band_top_percent": {"H 1s": 84, "the rest": 16}, "shares_within_0.3_eV_of_the_conduction_band_bottom_percent": {"H 1s": 7, "the rest": 93}, "shares_of_the_highest_filled_state_percent": {"H 1s": 95, "the rest": 5}, "shares_of_the_lowest_empty_state_percent": {"H 1s": 4, "the rest": 96}}, "ground_state": {"method": "r²SCAN", "program": "our DFT code", "energy_above_hull_meV_per_atom": 6, "magnetic_order": "none"}, "notes_on_the_results": {"notes": ["The highest energy at which K 3p holds most of the states is −12.75 eV, and the next band begins 8.05 eV above that.", "The rest of the states lies in shells that aren't named, such as most elements' outer s, or in no orbital, as between the atoms. At the conduction-band bottom it is so large that the named shells are a poor description. Most metals' empty p shells aren't projected on, so their neighbours' counts and shares take in part of that weight."]}, "run_times": {"this_property": ["Our DFT code, r²SCAN single point with density of states (18 atoms, 5×5×5 k-mesh, 11×11×11 k-mesh for the density of states): 14 s on 16 vCPUs (Intel Xeon)."]}}